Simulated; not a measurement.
{"formula": "NbRhGe", "space_group": "F-43m", "property": "Seebeck coefficient against doping and temperature", "of": {"carriers": "electrons"}, "method": {"name": "Boltzmann equation at a constant relaxation time, on r²SCAN's bands with spin–orbit coupling", "program": "The DFT code and BoltzTraP2 26.3.1", "known_error": "In our tests on 18 doped crystals with gaps under 1 eV in r²SCAN, it missed 76 measured coefficients by 24 μV/K in the median, and nine in ten by under 100."}, "notes": ["BoltzTraP2 interpolated the bands from 238 k-points that symmetry leaves distinct, and misses further points near the edges by about 2 meV.", "In an intermetallic compound of a transition metal, HSE06 can make the gap far too wide.", "Each mass is that of one parabolic band with as many electrons and the same conductivity or Seebeck coefficient. Those are of the electrons alone, and count the undoped crystal's own among them.", "While one sign of carrier conducts, the coefficient depends on how the relaxation time changes with energy, and not on its length. The second set of values has scattering in proportion to the density of states, which in doped crystals missed measurements by more, nearly always falling short, and sometimes had the wrong sign.", "The highest power factor is sought among the dopings of 10¹⁷ to 10²¹ per cm³ that give the coefficient the carriers' own sign, and leave the Fermi level within 0.5 eV of the gap.", "Doping only moves the Fermi level in the static crystal's bands, which is crude at 10²¹ per cm³. Phonon drag and polarons are left out, and whether the crystal can be so doped or so heated isn't calculated.", "The remaining notes are on the crystal's structure and ground state.", "In an intermetallic compound, boride, carbide or silicide of a transition metal, the gap in r²SCAN can be too wide as well as too narrow."], "caution": "Some of these results are doubtful; see the notes after them.", "structure": {"cell": {"a": 5.94}, "sites": [["Nb", "4a", 0, 0, 0], ["Rh", "4c", 0.25, 0.25, 0.25], ["Ge", "4b", 0.5, 0.5, 0.5]], "relaxed_in": "r²SCAN", "starting_structure": "a guess, made by putting other elements into a known structure and scaling its cell"}, "values": {"net_doping_per_cm3": [1e+18, 1e+19, 1e+20, 1e+21], "seebeck_coefficient_microvolt_per_K": {"300 K": [-426, -234, -83, -25], "600 K": [-522, -326, -150, -49], "900 K": [-412, -383, -201, -79]}, "seebeck_coefficient_with_scattering_by_density_of_states_microvolt_per_K": {"300 K": [-370, -183, -45, -1], "600 K": [-461, -266, -94, -1], "900 K": [-471, -317, -134, -7]}, "conductivity_over_relaxation_time_1e18_per_ohm_m_s": {"300 K": [0.11, 1.1, 9.7, 61], "600 K": [0.1, 0.99, 9.1, 59], "900 K": [0.13, 0.88, 8.2, 54]}, "undoped_seebeck_coefficient_microvolt_per_K": {"600 K": -263, "900 K": -197}, "undoped_seebeck_coefficient_with_scattering_by_density_of_states_microvolt_per_K": {"600 K": -685, "900 K": -486}, "undoped_conductivity_over_relaxation_time_1e18_per_ohm_m_s": {"600 K": 0.0025, "900 K": 0.089}, "undoped_carriers_of_each_sign_per_cm3": {"600 K": 1.7e+16, "900 K": 7.2e+17}, "fermi_level_above_the_conduction_band_bottom_eV": {"300 K": [-0.06, 0.0, 0.12, 0.43], "600 K": [-0.19, -0.06, 0.09, 0.42], "900 K": [-0.31, -0.15, 0.05, 0.38]}, "conductivity_mass_in_electron_masses": {"300 K": [0.25, 0.26, 0.29, 0.46], "600 K": [0.28, 0.29, 0.31, 0.48], "900 K": [0.32, 0.32, 0.34, 0.52]}, "seebeck_mass_in_electron_masses": {"300 K": [0.59, 0.6, 0.63, 0.82], "600 K": [0.62, 0.63, 0.65, 0.83], "900 K": [0.67, 0.67, 0.69, 0.91]}, "highest_power_factor_over_relaxation_time_1e10_W_per_m_K2_s": {"300 K": 7.5, "600 K": 20, "900 K": 37}, "doping_at_that_power_factor_per_cm3": {"300 K": 4e+19, "600 K": 1e+20, "900 K": 3e+20}, "seebeck_coefficient_at_that_power_factor_microvolt_per_K": {"300 K": -136, "600 K": -135, "900 K": -133}, "gap_of_these_bands_eV": 0.88}, "ground_state": {"method": "r²SCAN", "program": "dft", "energy_above_hull_meV_per_atom": 7, "magnetic_order": "none"}, "notes_on_the_results": {"notes": ["The undoped crystal's own electrons and holes change the coefficient by 10 μV/K or more up to 10¹⁸ per cm³ at 900 K, and the second set's often at heavier doping and lower temperature too. Those values hang on the gap, and on giving electrons and holes the same relaxation time. HSE06 gives these bands a gap of 1.33 eV.", "The bands have a gap of 0.88 eV, against a gap of 0.89 eV without spin–orbit coupling.", "Within 0.3 eV of their bottom, the conduction bands have minima at X (3 valleys). Valleys with a barrier of under 15 meV between them count as one.", "The undoped values hang on the gap, and the coefficient above all on the assumption that electrons and holes have the same relaxation time. At 600 K they hold only for a perfect crystal, since a real one's defects can outnumber so few carriers. At 300 K the gap is too wide for the sums to give them.", "The remaining notes are on the crystal's structure and ground state.", "The crystal lies 7 meV per atom above another structure of this formula, one from the Materials Project in space group Pnma."]}, "run_times": {"this_property": ["r²SCAN+SOC single point with band energies, 4 runs (3 atoms, 6×6×6 k-mesh): from 4 s (bands at 7 k-points) to 17 s (bands at 145 k-points) on 4 vCPUs (AMD EPYC), summing to 39 s.", "BoltzTraP2, band interpolation and Boltzmann transport (3 atoms, 10 bands, 238 irreducible k-points): 28 s on 4 vCPUs (AMD EPYC).", "BoltzTraP2, band interpolation and search for valleys (3 atoms, 10 bands, 238 irreducible k-points): 32 s on 4 vCPUs (AMD EPYC).", "Together these used 6.6 vCPU-minutes."]}}